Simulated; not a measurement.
{"formula": "Cs2CuVSe4", "space_group": "Fddd", "property": "orbital make-up of the electronic states", "method": {"name": "r²SCAN+rVV10, with Löwdin's projections of the states", "program": "our DFT code", "known_error": "In our tests on 61 crystals, our DFT code and VASP agreed within 0.05 eV on a centre and 1 point on a share nine times in ten, but another choice of orbitals often changes a share by 10 to 60% of itself, and typically moves a centre by 0.1 eV, or by 0.3 for an early metal's d and 0.7 for a metal's p."}, "notes": ["Our DFT code projects the states on free atoms' orbitals, made orthogonal by Löwdin's method, and our own script averages over energy, so counts and shares are approximate.", "A shell's centre is the mean energy of the middle 80% of its filled states, over all its element's atoms, and its marks are the means around their 10% and 90% points. Its count includes its share of the bonds, so a formally empty shell has one too.", "Energies are from the valence-band top, and states are counted down to −12 eV, or −17 for Cs 5p, V 3d and Se 4p. A shell may have gaps between its marks, so its centre is a mean and needn't be a level. Weight in a distant band can pull a mark far out, and the centre too.", "The shares of the highest filled and the lowest empty state are means over any states that are degenerate with them. Those within 0.3 eV can differ, since a flatter band nearby can outweigh that state.", "The rest of the states lies in shells that aren't named, such as most elements' outer s, or in no orbital, as between the atoms. Most metals' empty p shells aren't projected on, so their neighbours' counts and shares take in part of that weight.", "The empty d shell of Cs isn't projected on, so the other atoms' shares take in part of that weight.", "These states are calculated without spin–orbit coupling, which would split Cs 5p and Se 4p.", "The remaining notes are on the crystal's structure and ground state.", "r²SCAN+rVV10 puts Cu's and Ag's filled d levels too high, so such a compound's gap is typically 0.6 to 1.1 eV too narrow, and can close."], "structure": {"origin_choice": 2, "cell": {"a": 5.646, "b": 14.346, "c": 24.872}, "sites": [["Cs", "16g", 0.125, 0.125, 0.4455], ["Cu", "8a", 0.125, 0.125, 0.125], ["V", "8b", 0.125, 0.125, 0.625], ["Se", "32h", 0.1097, 0.2828, 0.9284]], "relaxed_in": "r²SCAN+rVV10", "starting_structure": "a calculated one, made by putting other elements into a structure from the Materials Project or the Crystallography Open Database and relaxing it with the learned potential PET-OMat"}, "values": {"filled_shells": {"Cs 5p": {"electrons_per_atom": 6.0, "centre_eV": -8.23, "lower_mark_eV": -8.4, "upper_mark_eV": -8.0}, "Cu 3d": {"electrons_per_atom": 9.6, "centre_eV": -2.16, "lower_mark_eV": -3.3, "upper_mark_eV": -0.6}, "V 3d": {"electrons_per_atom": 3.8, "centre_eV": -2.33, "lower_mark_eV": -5.0, "upper_mark_eV": -1.2}, "Se 4p": {"electrons_per_atom": 4.8, "centre_eV": -2.3, "lower_mark_eV": -3.8, "upper_mark_eV": -0.5}}, "shares_within_0.3_eV_of_the_valence_band_top_percent": {"Se 4p": 71, "Cu 3d": 25, "V 3d": 1, "the rest": 3}, "shares_within_0.3_eV_of_the_conduction_band_bottom_percent": {"V 3d": 69, "Se 4p": 22, "Cu 3d": 3, "the rest": 6}, "shares_of_the_highest_filled_state_percent": {"Se 4p": 74, "Cu 3d": 23, "the rest": 2}, "shares_of_the_lowest_empty_state_percent": {"V 3d": 70, "Se 4p": 17, "Cu 3d": 3, "the rest": 10}}, "ground_state": {"method": "r²SCAN+rVV10", "program": "our DFT code", "energy_above_hull_meV_per_atom": 0, "magnetic_order": "none"}, "notes_on_the_results": {"notes": ["The highest energy at which Cs 5p holds most of the states is −8.03 eV, and the next band begins 3.45 eV above that."]}, "run_times": {"this_property": ["Our DFT code, r²SCAN+rVV10 single point with density of states (16 atoms, 5×5×5 k-mesh, 11×11×11 k-mesh for the density of states): 2.7 min on 16 vCPUs (Intel Xeon)."]}}